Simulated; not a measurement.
{"film": "amorphous In–Ga–Zn oxide (In:Ga:Zn = 4:2:3)", "defect": "an oxygen vacancy", "method": "Plane-wave PAW DFT in VASP 6.6.1, with the potentials In_d, Ga_d_GW, Zn, O and H, at 450 eV, in a periodic amorphous cell of about 72 metal atoms, made self-consistent at the one k-point (¼, ¼, ¼). Each run begins with a rough one in PBEsol, which in a charged cell gives a BRMIX warning, as it starts from neutral atoms. Every run is a single point at a structure that r²SCAN relaxed in our DFT code, in a cell that a learned potential had quenched. A defect's structure is a minimum from a search about one site. It needn't be the lowest there, nor its charge the stable one. The cell has one defect for about 100 O, and a uniform background cancels any charge. Its O are matched to the perfect film's by the least movement, which also names any vacant site, and a distance from the defect is from the nearest of that site and its H. The O K edge is the absorption of X-rays by one O's 1s electron, in the dipole approximation, as the mean of three polarisations. The cell is made self-consistent, without spin, with a whole 1s electron or half of one taken from that O and from the cell, in the meta-GGA r²SCAN or LAK. With that density held, the empty levels are found at four special k-points. A line's energy is its level, plus the cost in total energy of the whole hole in the same functional, plus one constant for each method, which puts crystalline ZnO's highest peak at 537.6 eV, the median of seven published spectra, which span 1.1 eV. Lines are Gaussians, 1 eV wide at half height, and there are no vibrations or excitations of a second electron. Everything is for 528 to 548 eV. The edge is where the cross-section first reaches 0.25 Mb, the mean energy is weighted by it, and a peak is a maximum that stands out by 3% of the highest. An initial-state shift is the depth of r²SCAN's 1s level with no hole, less the mean in the perfect cell. For that, the levels of the half of the atoms that lie furthest from the defect are aligned with the perfect cell's. The O is the hydroxyl's, or at a vacancy the one within 4 Å whose level the vacancy changes most, up or down. It's compared with the O at the same site of the perfect film. A film's spectrum would be the mean over all its O. The initial-state shifts aren't corrected for the charged defect's periodic images or background. In, Ga and Zn count as bonded to O within 2.65, 2.35 and 2.5 Å, and to H within 2.45, 2.2 and 2.25, and H to O within 1.3.", "film's_making": "The film is modelled by 6 cubic, periodic and stoichiometric cells of 168 atoms, with no surface and no hydrogen of their own. A learned potential cooled each from a melt, at 10 K/ps from 1,900 to 700 K, at no pressure. 2 more of this film's cells were dropped for beginning to crystallise. r²SCAN relaxed the cells to zero pressure, though a cube keeps a shear stress of about 1 GPa, and aged them: it put a vacancy (neutral, and +2) or a proton at each O, or a hydride beside each metal atom, relaxed, undid that and relaxed again, and kept any form that was over 0.04 eV lower with no O–O or metal–metal bond. A wider search can still find lower ones. A sputtered or ALD film isn't made so, and its structure may differ.", "known_errors": "At three sites in r²SCAN with a whole hole, a 3×3×3 mesh in place of the four k-points changed the cross-section by 1% on average, and moved the edge and peaks by at most 0.1 eV, though a faint peak can come or go. No larger cell was tried, and no second code has repeated a spectrum.", "lab_check": "Six measured peaks of crystalline β-Ga₂O₃, In₂O₃ and Mg(OH)₂ were compared with our nearest ones. On the scale that we had fixed beforehand, from the highest peaks of ZnO and MgO, r²SCAN's with a whole hole were 1.0 eV off on average, or 30% of the peaks' spacing, which misses our bar of 15%. That matched different peaks of MgO, so after seeing the spectra we set the scale here on ZnO alone. On it the miss is 0.5 eV (15%) with a whole hole in either functional, which is no fresh test. Half a hole does as well on the oxides, but gives no separate first peak in the hydroxide. The heights weren't checked, and we found no measured spectrum of a film like these or of a defect.", "series": "O K edges: oxygen vacancies in amorphous In–Ga–Zn oxide (In:Ga:Zn = 4:2:3)", "cell": {"name": "cell 2, site 107", "atoms_with_no_defect": "In32 Ga16 Zn24 O96", "side_Å": 12.93, "film's_density_g/cm³": 6.04}, "charge": "+2", "metals_about_the_vacant_site_in_the_perfect_film": "InGaZn2", "atoms_within_4_Å_of_the_defect_or_described_below,_by_their_numbers_in_this_cell,_xyz_in_Å": "the vacant site: 0.00 0.00 0.00; Zn 51: 0.99 0.76 -1.91; Zn 71: 1.89 -1.33 0.35; O 127: 0.65 -1.59 2.09; O 118: 2.42 -0.31 -1.24; Ga 40: -0.75 -0.62 2.73; O 103: -0.31 1.13 2.87; O 125: -2.34 -0.98 1.86; O 101: 0.76 2.60 -1.63; Ga 42: 0.49 2.53 1.96; O 110: 2.13 2.05 1.38; O 99: 0.35 -0.31 -3.28; O 75: 1.50 -2.99 -0.59; O 163: -1.85 -2.84 -1.04; O 114: -0.44 3.51 0.72; In 0: 0.00 -3.16 -1.97; In 18: -3.27 -1.83 0.09; O 122: 3.41 -0.89 1.45; In 17: -1.18 3.40 -1.38; Zn 63: 2.45 2.99 -0.32; O 117: -2.72 -0.85 -2.72; O 109: -2.01 2.05 -2.75", "about_this_form": ["The film doesn't go back once this defect is undone, so its changes include a lasting rearrangement."], "O": "atom 103", "is": "the most changed O within 4 Å", "neighbours_(and_how_many_O_each_metal_has)": "Ga at 1.81 Å (4 O), Ga at 1.85 Å (4 O), Zn at 2.13 Å (4 O), In at 2.35 Å (6 O)", "from_the_defect_Å": 3.1, "in_the_perfect_film": "Ga at 1.80 Å (4 O), Ga at 1.83 Å (4 O), In at 2.17 Å (6 O)", "moved_from_there_Å": 0.26, "initial-state_shift_in_r²SCAN_eV": 1.02, "of_which_the_change_from_the_perfect_film_eV": 0.6, "absorption_in_the_perfect_film": {"cross-section_in_Mb_at_every_0.5_eV_from_528_eV": {"r²SCAN, whole hole": "0.00 0.00 0.00 0.00 0.00 0.00 0.01 0.02 0.08 0.18 0.32 0.58 0.92 1.09 1.10 1.00 0.93 0.89 0.84 0.79 0.85 0.88 0.79 0.66 0.54 0.49 0.50 0.46 0.41 0.40 0.36 0.29 0.28 0.30 0.28 0.31 0.40 0.45 0.46 0.42 0.36", "r²SCAN, half a hole": "0.00 0.00 0.00 0.00 0.00 0.00 0.02 0.05 0.11 0.17 0.27 0.46 0.69 0.91 1.00 1.00 0.98 1.00 0.97 0.95 1.05 1.11 1.06 0.91 0.76 0.72 0.66 0.58 0.56 0.52 0.42 0.38 0.37 0.33 0.32 0.40 0.47 0.51 0.50 0.43 0.40", "LAK, whole hole": "0.00 0.00 0.00 0.00 0.00 0.00 0.01 0.03 0.09 0.19 0.33 0.59 0.90 1.05 1.06 0.98 0.90 0.85 0.80 0.76 0.81 0.85 0.78 0.64 0.53 0.47 0.47 0.44 0.39 0.39 0.35 0.29 0.28 0.30 0.29 0.32 0.39 0.44 0.45 0.41 0.35"}, "peaks_in_eV_(and_Mb)": {"r²SCAN, whole hole": "534.7 (1.11), 538.3 (0.88), 546.8 (0.46)", "r²SCAN, half a hole": "536.6 (1.01), 538.5 (1.11), 546.7 (0.51)", "LAK, whole hole": "534.7 (1.07), 538.4 (0.85), 546.8 (0.45)"}, "edge_eV": {"r²SCAN, whole hole": 532.79, "r²SCAN, half a hole": 532.91, "LAK, whole hole": 532.76}, "mean_energy_eV": {"r²SCAN, whole hole": 538.87, "r²SCAN, half a hole": 539.23, "LAK, whole hole": 538.86}}, "absorption_with_the_defect": {"cross-section_in_Mb_at_every_0.5_eV_from_528_eV": {"r²SCAN, whole hole": "0.00 0.00 0.00 0.00 0.00 0.00 0.00 0.01 0.03 0.11 0.27 0.51 0.89 1.21 1.31 1.23 1.06 0.97 0.90 0.85 0.74 0.61 0.52 0.47 0.47 0.48 0.51 0.53 0.53 0.48 0.44 0.41 0.37 0.35 0.33 0.33 0.35 0.36 0.35 0.33 0.31", "r²SCAN, half a hole": "0.00 0.00 0.00 0.00 0.00 0.00 0.01 0.02 0.07 0.15 0.25 0.42 0.69 0.99 1.17 1.20 1.14 1.07 1.17 1.24 1.04 0.82 0.67 0.62 0.62 0.63 0.64 0.67 0.67 0.62 0.55 0.49 0.46 0.43 0.39 0.40 0.41 0.41 0.40 0.37 0.37", "LAK, whole hole": "0.00 0.00 0.00 0.00 0.00 0.00 0.00 0.02 0.06 0.15 0.32 0.55 0.90 1.18 1.26 1.16 1.02 0.94 0.85 0.79 0.68 0.56 0.48 0.44 0.45 0.48 0.51 0.54 0.52 0.47 0.42 0.38 0.35 0.34 0.33 0.32 0.34 0.35 0.34 0.33 0.32"}, "peaks_in_eV_(and_Mb)": {"r²SCAN, whole hole": "535.0 (1.31), 541.6 (0.54)", "r²SCAN, half a hole": "535.4 (1.20), 537.4 (1.25), 541.8 (0.68)", "LAK, whole hole": "534.9 (1.26), 541.5 (0.54)"}, "edge_eV": {"r²SCAN, whole hole": 532.95, "r²SCAN, half a hole": 533.01, "LAK, whole hole": 532.82}, "mean_energy_eV": {"r²SCAN, whole hole": 538.79, "r²SCAN, half a hole": 539.15, "LAK, whole hole": 538.75}}, "change_from_the_perfect_film_eV": {"edge": {"r²SCAN, whole hole": 0.16, "r²SCAN, half a hole": 0.1, "LAK, whole hole": 0.06}, "mean energy": {"r²SCAN, whole hole": -0.07, "r²SCAN, half a hole": -0.08, "LAK, whole hole": -0.11}}, "run_times": ["r²SCAN ground state, with core levels and field gradients, in VASP, 2 runs (167 to 168 atoms): 508 to 622 s each on 16 vCPUs (AMD EPYC, Intel Xeon).", "r²SCAN single point with a core hole, and its absorption at that density, in VASP, 2 runs (167 to 168 atoms): 2,284 to 2,507 s each on 16 vCPUs (Intel Xeon).", "r²SCAN single point with half a core hole, and its absorption at that density, in VASP, 2 runs (167 to 168 atoms): 1,583 to 2,718 s each on 16 vCPUs (AMD EPYC, Intel Xeon).", "LAK single point with a core hole, and its absorption at that density, in VASP, 2 runs (167 to 168 atoms): 2,025 to 3,572 s each on 16 vCPUs (AMD EPYC, Intel Xeon).", "LAK ground state, with core levels and field gradients, in VASP, 2 runs (167 to 168 atoms): 656 to 885 s each on 16 vCPUs (Intel Xeon)."]}